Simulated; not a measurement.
{"formula": "Tl2B2Se7", "space_group": "C2/c", "property": "relaxed structure and formation energy", "method": {"name": "r²SCAN+rVV10", "program": "our DFT code"}, "notes": ["A learned potential took the relaxation's first steps, and DFT finished it. No distortion of lower symmetry was looked for, except any that an order of spins or orbitals brings, so the crystal may be unstable against one.", "The values with spin–orbit coupling rest on a further run, with no atom moved. All the others leave it out. In our tests on six compounds, our DFT code and VASP differed by 0.01 eV per atom on average in the coupling's effect on the formation energy.", "The hull is built from a list of measured and predicted phases of these elements, in the same method. Most of those were relaxed by a learned potential and then loosely by DFT, which in a few left the potential's cell as it was.", "Without spin–orbit coupling, which lowers free atoms of Tl, Pb, Bi and Po, the cohesive energy is too high.", "A label such as Se1 counts that element's sites, in the structure's order.", "Our list of phases has no other structure of this formula, so none was compared.", "The gap in r²SCAN+rVV10 is typically 20 to 30% too narrow, by our tests."], "structure": {"cell": {"a": 15.244, "b": 7.081, "c": 11.913, "beta": 119.24}, "sites": [["Tl", "8f", 0.1064, 0.2257, 0.0276], ["B", "8f", 0.1163, 0.2778, 0.3497], ["Se", "4e", 0, 0.4657, 0.25], ["Se", "8f", 0.0839, 0.0143, 0.2685], ["Se", "8f", 0.1283, 0.301, 0.5275], ["Se", "8f", 0.2316, 0.3891, 0.3301]], "relaxed_in": "r²SCAN+rVV10", "before_relaxation": {"source": "a measured one from the Crystallography Open Database", "space_group": "C2/c", "cell": {"a": 15.239, "b": 7.091, "c": 11.878, "beta": 119.34}, "sites": [["Tl", "8f", 0.106, 0.228, 0.0262], ["B", "8f", 0.1159, 0.2776, 0.3507], ["Se", "4e", 0, 0.4654, 0.25], ["Se", "8f", 0.0836, 0.0158, 0.2684], ["Se", "8f", 0.1293, 0.2988, 0.5292], ["Se", "8f", 0.2315, 0.3909, 0.3311]]}}, "values": {"formation_energy_eV_per_atom": -0.271, "energy_above_hull_meV_per_atom": 0, "cohesive_energy_eV_per_atom": 3.56, "band_gap_eV": 1.48, "gap_is_direct": false, "least_direct_gap_eV": 1.53, "density_g_per_cm3": 5.82, "volume_Å3_per_atom": 25.5, "magnetic_order": "none", "formation_energy_with_spin_orbit_eV_per_atom": -0.243, "band_gap_with_spin_orbit_eV": 1.44, "least_direct_gap_with_spin_orbit_eV": 1.49, "dimensions_of_bonding": 3, "is_polar": false, "nearest_neighbours_Å": {"B–Se": 2.04, "Tl–Se": 3.25}, "neighbours": {"Tl": "9 Se at 3.25 to 3.74 Å [1 more Se at 4.09 Å]", "B": "4 Se (2 at 2.04, 1 at 2.05 and 1 at 2.07 Å)", "Se1": "2 B at 2.07 Å (100° apart) and 2 Tl at 3.62 Å", "Se2": "1 B at 2.05 Å, 1 Se at 2.37 Å (B–Se–Se 94°) and 3 Tl (1 at 3.39, 1 at 3.40 and 1 at 3.71 Å)", "Se3": "1 B at 2.04 Å, 1 Se at 2.39 Å (B–Se–Se 107°) and 3 Tl (1 at 3.35, 1 at 3.37 and 1 at 3.74 Å)", "Se4": "1 B at 2.04 Å, 1 Se at 2.39 Å (B–Se–Se 103°) and 2 Tl at 3.25 and 3.35 Å"}, "shortest_distances_of_other_pairs_Å": {"Tl–B": 3.78}, "lowest_mixture_of_other_formulas": [{"formula": "Tl3B3Se10", "space_group": "P-1", "share_of_atoms": 0.97, "formation_energy_eV_per_atom": -0.277, "structure_is_from": "the Materials Project"}, {"formula": "Se", "share_of_atoms": 0.03}], "energy_above_that_mixture_meV_per_atom": -3}, "measured": ["Measured at an unlisted temperature: a = 15.239 Å, b = 7.091 Å, c = 11.878 Å and β = 119.34° (Lindemann et al., Zeitschrift für anorganische und allgemeine Chemie, 2001; COD 1510832). The relaxed volume is 0.3% larger. In the measured cell, the relaxed fractional coordinates put every atom within 0.03 Å of its measured place.", "Measured: volume 25.43 Å³/atom (diffraction)."], "notes_on_the_results": {"notes": ["Through its 9 Se, Tl shares faces with 2 Tl, edges with 1 Tl and 3 B, and corners with 6 Tl and 4 B. Through its 4 Se, B shares edges with 3 Tl, and corners with 4 Tl and 1 B (B–Se–B 100°).", "The formation energy is relative to hcp Tl, α-rhombohedral B and trigonal Se.", "The relaxed crystal is itself among the listed phases, one from the Materials Project, and the Materials Project or the COD lists a sample in its space group.", "No moments survive from a start with parallel spins.", "The band gap is indirect, from a point near k = (0.33, 0, 0.33) to Γ. The least direct gap lies at Γ. Here k is in the reciprocal axes of the conventional cell."], "on_the_method": {"known_error": "On compounds with a large volume per atom in our tests, it missed measured formation enthalpies by 0.06 eV per atom and volumes by 1.7% on average. Its competing phases and elements may have used any of our builds. Put on one zero, their energies agreed within 0.13 meV per atom in nine of ten, but about one magnetic run in fifty ended in another state."}}, "run_times": {"relaxation_and_ground_state": ["The learned potential PET-MAD, first guess at the structure, which DFT may not use (22 atoms): 21 s on 4 vCPUs (AMD EPYC).", "Our DFT code, r²SCAN+rVV10 single point (22 atoms, 24 k-points, spin-polarised): 13 s on 16 vCPUs (AMD EPYC).", "Our DFT code, r²SCAN+rVV10 single point (22 atoms, 12 k-points): 15 s on 4 vCPUs (AMD EPYC).", "Our DFT code, r²SCAN+rVV10 relaxation, 2 runs (22 atoms): 15 s (72 k-points, 2 steps) and 26 s (24 k-points, 10 steps) on 16 vCPUs (AMD EPYC).", "Our DFT code, r²SCAN+rVV10 single point with band energies, 2 runs (22 atoms, 24 k-points): 14 s (bands at 34 k-points) and 22 s (bands at 53 k-points) on 16 vCPUs (AMD EPYC).", "Our DFT code, r²SCAN+rVV10+SOC single point with band energies (22 atoms, 12 k-points, bands at 12 k-points): 26 s on 16 vCPUs (AMD EPYC).", "Together these used 33 vCPU-minutes."]}}